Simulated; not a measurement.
{"formula": "Li5NbO5", "space_group": "C2/c", "property": "band gap under pressure", "method": {"name": "r²SCAN, from cells of slightly less and more volume with the shape and atoms relaxed, at 0 K", "program": "dft", "known_error": "In our tests of r²SCAN on nine mostly stiff crystals without moments, the gap's dE/d ln V was on average 1.0 eV from the measured one and its dE/dP 7 meV per GPa, though a soft crystal's error per GPa can be many times that."}, "notes": ["The remaining notes are on the crystal's structure and ground state.", "In a wide-gap oxide of Ti, V, Nb, Ta, Mo or W, the gap in r²SCAN is typically 0 to 15% below the measured edge of absorption, by our tests."], "caution": "The crystal's structure or ground state is in some doubt; see the notes after the results.", "structure": {"cell": {"a": 5.66, "b": 9.209, "c": 8.948, "beta": 104.25}, "sites": [["Li", "4e", 0, 0.1694, 0.25], ["Li", "8f", 0.1243, 0.3253, 0.0598], ["Li", "8f", 0.1583, 0.1138, 0.5422], ["Nb", "4e", 0, 0.5872, 0.25], ["O", "4e", 0, 0.3852, 0.25], ["O", "8f", 0.1584, 0.3306, 0.6064], ["O", "8f", 0.1863, 0.1123, 0.0878]], "relaxed_in": "r²SCAN", "starting_structure": "a calculated one from the Alexandria database"}, "values": {"gap_slope_with_pressure_meV_per_GPa": 15.2, "gap_slope_with_log_volume_eV": -1.24, "least_direct_gap_slope_with_log_volume_eV": -1.11, "hydrostatic_bulk_modulus_GPa": 81.4}, "ground_state": {"method": "r²SCAN", "program": "dft", "energy_above_hull_meV_per_atom": 32, "band_gap_eV": 4.45, "magnetic_order": "none"}, "notes_on_the_results": {"notes": ["With 2% less and more volume (steps of 0.02 in ln V), and the shape and atoms relaxed, the pressure changes by +1.71 and −1.55 GPa, which is a bulk modulus of 81.4 GPa. Each 1% of volume changes a by 0.26%, b by 0.38% and c by 0.36%, and the angles too.", "The r²SCAN gap changes by +24 meV when squeezed and by −26 meV when stretched, so dE/d ln V is −1.24 eV and dE/dP is 15.2 meV per GPa.", "The least direct gap changes by +21 meV when squeezed and by −24 meV when stretched, so its dE/d ln V is −1.11 eV and its dE/dP is 13.7 meV per GPa.", "The remaining notes are on the crystal's structure and ground state.", "Another structure of this formula, one from the Materials Project in space group C2/m, lies 22 meV per atom below the crystal."]}, "run_times": {"this_property": ["r²SCAN relaxation in a fixed cell, 7 runs (22 atoms, 196 k-points): from 13 s (2 steps) to 22 s (5 steps) on 16 vCPUs (AMD EPYC), summing to 2.0 min.", "r²SCAN single point with band energies, 3 runs (22 atoms, 45 k-points, bands at 55 k-points): 6 to 9 s each on 16 vCPUs (AMD EPYC), summing to 21 s.", "Together these used 38 vCPU-minutes."]}}